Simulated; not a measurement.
{"formula": "K5NbO5", "space_group": "C2/c", "property": "refractive index and optical absorption", "method": {"name": "r²SCAN by independent particles, moved to HSE06's gap, without excitons, local fields, phonons or spin–orbit coupling", "program": "dft", "known_error": "In our tests on 54 crystals with direct gaps over 1.2 eV, it missed the refractive index measured below the gap by 3% on average, while Abbe numbers were about a quarter too high, and absorption near the edge was often only half the measured."}, "notes": ["The onsets share the error of HSE06's gap. In our tests on 35 oxides of early transition metals to which it gave over 4 eV, HSE06's gap was always wider than the measured one, mostly an edge of absorption, by 1.0 eV on average.", "The remaining notes are on the crystal's structure and ground state.", "In a wide-gap oxide of Ti, V, Nb, Ta, Mo or W, the gap in r²SCAN is typically 0 to 15% below the measured edge of absorption, by our tests."], "structure": {"cell": {"a": 6.88, "b": 11.464, "c": 10.866, "beta": 108.07}, "sites": [["K", "4e", 0, 0.0647, 0.25], ["K", "8f", 0.1074, 0.1383, 0.5436], ["K", "8f", 0.1273, 0.4044, 0.0947], ["Nb", "4e", 0, 0.6518, 0.25], ["O", "4e", 0, 0.8193, 0.25], ["O", "8f", 0.154, 0.351, 0.6201], ["O", "8f", 0.218, 0.433, 0.8713]], "relaxed_in": "r²SCAN", "starting_structure": "a guess, made by putting other elements into another crystal's structure, and relaxing or resizing it with learned potentials"}, "values": {"refractive_index_at_long_wavelengths": 1.73, "electronic_permittivity": 3.0, "refractive_index_at_589_nm": 1.76, "refractive_index_at_589_nm_by_polarisation": {"at 45° from a": 1.75, "along b": 1.75, "at 27° from c": 1.79}, "birefringence_at_long_wavelengths": 0.036, "birefringence_at_589_nm": 0.045, "abbe_number": 31, "onset_of_direct_absorption_at_1_per_μm_eV": 4.35, "onset_above_band_gap_eV": 0.17, "onset_of_direct_absorption_at_10_per_μm_eV": 5.33, "direct_absorption_at_589_nm_per_μm": 0, "efficiency_of_an_ideal_solar_cell_0.5_μm_thick_by_direct_absorption_percent": 0.0}, "ground_state": {"method": "r²SCAN", "program": "dft", "energy_above_hull_meV_per_atom": 0, "magnetic_order": "none"}, "notes_on_the_results": {"notes": ["Every transition is moved up by 0.95 eV, which makes the least direct gap 4.20 eV, as in HSE06. That is also its band gap, to within 0.02 eV.", "The transition across r²SCAN's least direct gap, at Γ, is weak: its Kane energy 2|p|²/m is 0.56 eV, as a mean over polarisations. That is summed over the 2 transitions within about 0.03 eV of the lowest. The first transition at that point whose mean Kane energy is 1 eV or more lies 2.08 eV higher.", "Some polarisation reaches 1 per μm at 4.22 eV, and at 4.76 eV all of them do, a spread of 0.54 eV. The first polarisation lies at 35° from c and the last along b, 90° apart.", "Up to 11 eV, the mean ε₂, smoothed by 0.1 eV, has 6 peaks, of which the lowest in energy and the most prominent are 3.8 at 6.2 eV, 2.4 at 7.3 eV, 3.6 at 8.1 eV and 3.4 at 9.0 eV."]}, "run_times": {"this_property": ["HSE06 single point with band energies (22 atoms, 12 k-points, bands at 6 k-points): 32 s on 16 vCPUs (Intel Xeon).", "r²SCAN single point with independent-particle optics (22 atoms, 45 k-points, 178 bands, k·p interpolation between the k-points): 80 s on 4 vCPUs (Intel Xeon).", "r²SCAN single point with independent-particle optics (22 atoms, 45 k-points, 1 k-point for the optics, 49 empty bands): 40 s on 4 vCPUs (Intel Xeon).", "Together these used 17 vCPU-minutes."]}}